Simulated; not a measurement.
{"title": "Diffusion of C through Ti₅Si₃, as an interstitial", "series": ["C in silicides, between the sites", "Light impurities in Ti₅Si₃, between the sites"], "method": "Plane-wave PAW DFT in VASP 6.6.1, in a neutral periodic cell of the ideal crystal, of fixed size, with no spin–orbit coupling. The supercells have no spin, though PBEsol tested the guest's main structures for a moment. The learned potentials PET-OMat-S 1.0 and PET-MAD-S 1.6 proposed structures and shaped the optimiser's steps, and give none of the values. r²SCAN relaxed them with quicker settings: a coarse 2×2×2 k-mesh, a smearing of 0.2 eV, a cutoff of 400 eV, and softer PAW datasets, some with fewer semicore shells. Those also gave the guest's force constants, by central differences with the host held still. Its final energies are single points at 500 eV, with the recommended or harder datasets, on a 5×5×4 mesh in the coarse mesh's density (Harris's energy), extrapolated from a smearing of 0.1 eV to none. For those each structure was given any symmetry that it had within 0.1 Å, and stretched to those datasets' lattice, which was relaxed at 800 eV. r²SCAN+rVV10, PBEsol and RPBE gave single points at those structures on the coarse mesh, stretched to each one's own lattice (for r²SCAN+rVV10 only to first order, by the pressure), and take r²SCAN's correction for the mesh and its force constants. Each relaxed its own gases and elements.", "search": "Between them the potentials found 16 forms and tried 72 paths. r²SCAN's runs on those that could matter numbered 20 for single points, 1 for relaxations and 4 for searches for saddles. Each new saddle that converged was followed down to its ends. Twenty random cases were searched again, harder and from another seed but with the same potentials. They gave no path that was over 0.02 eV (1%) lower. The guest may push out a host atom that stays near, but the crystal has no other defect. In a real film, grain boundaries are often much faster than the lattice.", "definitions": "A migration barrier is the highest saddle of the lowest path found on which the guest can travel without end in those directions, over its lowest form. Directions are on the conventional cell's three axes. The diffusivity is a lone interstitial's, from harmonic transition-state theory for each hop found, summed over the crystal's network of them. It counts only the guest's own vibrations, and leaves out the host's, tunnelling, recrossing, expansion, melting and changes of phase. The theory fails where a barrier is under a few kT, and an error of 0.1 eV is 0.75 decades at 400 °C. The activation energy and D₀ are those of the tangent to ln D against 1/kT. The permeability is the interstitials' steady flux times a film's thickness, with 1 bar of each named gas on one side and no guest on the other. It assumes a dilute solution, surfaces in equilibrium with the gases, and that no compound of the guest forms, so under a reactive gas it's only a coefficient, to be scaled down to the guest's real activity. A relaxation volume is the defect's swelling of the crystal at a fixed shape: the rise in the cell's pressure times its volume, over the bulk modulus for an even scaling of the perfect crystal. A free crystal's can differ much where the crystal is anisotropic or its atoms shift under pressure, and a small one even in sign. The strain energy is roughly what the even swelling would release, and hasn't been taken off.", "known_errors": "The main method was set against measurements of B, C, N or O in compounds: 1 of its activation energies was off by 8% (0.17 eV too high). That had too few cases for a verdict. Any other quantity here is unchecked. In tests, a still finer mesh moved barriers by up to 0.04 eV (3%) in eight cases, harder datasets at 600 eV by up to 0.01 eV (1%) in six, and a self-consistent density by as much in five. The fine mesh's own correction can be 0.2 eV (about 10%), so the path that the coarse one chose may not be quite the lowest. The cell's size wasn't tested. Relaxation volumes come from the coarse mesh, and were up to 12% off for five interstitials, and probably about 20% for copper's vacancy, though one doubtful test gave 50%. A hop that seemed to lie well under the highest had only one single point, which can miss its top.", "doubts": ["Some of these results are doubtful; see the notes after them."], "host": {"name": "Ti₅Si₃", "structure": "Mn₅Si₃ type", "space_group": "P6_3/mcm (193)", "r²SCAN lattice constants, Å": [7.452, 7.452, 5.116], "r²SCAN bulk modulus, under a uniform stretch with no relaxation, GPa": 154, "supercell": "144 sites, about 13 Å or more from their images", "formation energy, eV per atom": {"r²SCAN": -0.81, "r²SCAN+rVV10": -0.82, "PBEsol": -0.83, "RPBE": -0.75}, "r²SCAN mean Bader charges, e": {"Ti": 1.12, "Si": -1.87}}, "traps": "In r²SCAN, the Si vacancy binds this guest by 0.28 eV. Such traps lower the effective diffusivity, but not the steady permeation by interstitials.", "values": {"migration barrier along [0 0 1], eV": {"static": {"r²SCAN": 3.5, "r²SCAN+rVV10": 3.57, "PBEsol": 3.6, "RPBE": 3.27}, "with zero-point energies": {"r²SCAN": 3.48, "r²SCAN+rVV10": 3.54, "PBEsol": 3.58, "RPBE": 3.24}}, "migration barrier in all three dimensions, eV": {"static": {"r²SCAN": 3.87, "r²SCAN+rVV10": 3.92, "PBEsol": 3.85, "RPBE": 3.6}, "with zero-point energies": {"r²SCAN": 3.85, "r²SCAN+rVV10": 3.9, "PBEsol": 3.83, "RPBE": 3.58}}, "agreement": "r²SCAN, r²SCAN+rVV10, PBEsol and RPBE put the lowest static barrier from 3.27 to 3.60 eV, a spread of 9% of r²SCAN's value.", "diffusivity in the fastest direction": {"direction, in r²SCAN at 400 °C": "along [0 0 1]", "log₁₀ D, with D in m²/s": {"100 °C": {"r²SCAN": -53.4, "r²SCAN+rVV10": -54.3, "PBEsol": -54.7, "RPBE": -50.2}, "400 °C": {"r²SCAN": -32.3, "r²SCAN+rVV10": -32.8, "PBEsol": -33.0, "RPBE": -30.6}, "800 °C": {"r²SCAN": -22.6, "r²SCAN+rVV10": -22.9, "PBEsol": -23.0, "RPBE": -21.5}}, "activation energy at 400 °C, eV": {"r²SCAN": 3.5, "r²SCAN+rVV10": 3.56, "PBEsol": 3.6, "RPBE": 3.27}, "log₁₀ D₀ at 400 °C, with D₀ in m²/s": {"r²SCAN": -6.1, "r²SCAN+rVV10": -6.1, "PBEsol": -6.1, "RPBE": -6.1}}, "diffusivity in the slowest direction": {"direction, in r²SCAN at 400 °C": "within the (0 0 1) plane", "log₁₀ D, with D in m²/s": {"100 °C": {"r²SCAN": -57.6, "r²SCAN+rVV10": -58.3, "PBEsol": -57.4, "RPBE": -53.9}, "400 °C": {"r²SCAN": -34.3, "r²SCAN+rVV10": -34.7, "PBEsol": -34.3, "RPBE": -32.3}, "800 °C": {"r²SCAN": -23.5, "r²SCAN+rVV10": -23.8, "PBEsol": -23.6, "RPBE": -22.3}}, "activation energy at 400 °C, eV": {"r²SCAN": 3.86, "r²SCAN+rVV10": 3.91, "PBEsol": 3.84, "RPBE": 3.59}, "log₁₀ D₀ at 400 °C, with D₀ in m²/s": {"r²SCAN": -5.4, "r²SCAN+rVV10": -5.4, "PBEsol": -5.6, "RPBE": -5.4}}, "log₁₀ of the permeability in the fastest direction, in atoms m⁻¹ s⁻¹": {"under CH₄ and H₂": {"100 °C": {"r²SCAN": -5.6, "r²SCAN+rVV10": -4.2, "PBEsol": -6.6, "RPBE": -6.9}, "400 °C": {"r²SCAN": 9.0, "r²SCAN+rVV10": 9.8, "PBEsol": 8.4, "RPBE": 8.2}, "800 °C": {"r²SCAN": 16.0, "r²SCAN+rVV10": 16.5, "PBEsol": 15.6, "RPBE": 15.5}}}}, "the lowest form, in r²SCAN": {"form": "The guest lies 2.26 Å from the nearest site, which is one of Ti.", "guest's nearest atoms' distances, Å": {"Ti": [2.18, 2.18, 2.18, 2.18, 2.18, 2.18]}, "guest's Bader charge, e": -1.95, "guest's Bader volume, Å³": 13.3, "quanta of the guest's vibrations, meV": [63, 65, 65], "relaxation volume, Å³": 0.4, "strain energy of the fixed cell, eV": 0.0, "atoms around the guest (x y z from it, Å)": "Ti 0.89 1.55 -1.24; Ti -1.79 0.00 -1.24; Ti 0.89 -1.55 -1.24; Ti -0.89 1.55 1.24; Ti 1.79 0.00 1.24; Ti -0.89 -1.55 1.24; Si -1.48 2.57 -1.31; Si 2.97 0.00 -1.31; Si -1.48 -2.57 -1.31; Si 1.48 2.57 1.31; Si -2.97 0.00 1.31; Si 1.48 -2.57 1.31"}, "the highest saddle for travel along [0 0 1], in r²SCAN": {"on a hop in which": "the guest moves 2.56 Å", "form": "The guest lies 1.86 Å from the nearest site, which is one of Ti.", "guest's nearest atoms' distances, Å": {"Ti": [1.96, 1.96, 1.96]}, "guest's Bader charge, e": -1.62, "guest's Bader volume, Å³": 15.4, "quanta of the guest's vibrations across the path, meV": [74, 74], "relaxation volume, Å³": 7.1, "strain energy of the fixed cell, eV": 0.01, "atoms around the guest (x y z from it, Å)": "Ti 0.98 1.70 0.00; Ti -1.96 0.00 0.00; Ti 0.98 -1.70 0.00; Si -1.51 2.61 0.00; Si 3.02 0.00 0.00; Si -1.51 -2.61 0.00; Ti -0.95 1.64 -2.58; Ti 1.89 0.00 -2.58; Ti -0.95 -1.64 -2.58; Ti -0.95 1.64 2.58; Ti 1.89 0.00 2.58; Ti -0.95 -1.64 2.58"}, "the highest saddle for travel in all three dimensions, in r²SCAN": {"on a hop in which": "the guest moves 1.61 Å", "form": "The guest lies 1.23 Å from the nearest site, which is one of Si.", "guest's nearest atoms' distances, Å": {"Si": [1.81, 2.11], "Ti": [1.96, 2.18, 2.18]}, "guest's Bader charge, e": -2.18, "guest's Bader volume, Å³": 12.9, "quanta of the guest's vibrations across the path, meV": [53, 102], "relaxation volume, Å³": 5.3, "strain energy of the fixed cell, eV": 0.01, "atoms around the guest (x y z from it, Å)": "Si -0.06 -0.11 1.80; Ti 0.57 0.98 -1.60; Si -0.80 -1.38 -1.38; Ti -2.15 0.38 -0.02; Ti 1.40 -1.67 -0.02; Ti -0.38 2.45 1.20; Ti 2.31 0.90 1.20; Ti -1.34 -2.31 1.23; Si -1.48 2.55 -1.38; Si 2.95 -0.01 -1.38; Ti -2.26 0.38 -2.63; Ti 1.46 -1.77 -2.63"}, "path": {"about": "These hops can be repeated without end, with any steps between forms that differ by under 0.35 Å, which are taken to have no barrier and aren't listed. Energies here are r²SCAN's with the quicker settings, which can be 0.1 eV or more off, over form A, which is the lowest. A form with no energy wasn't fully relaxed in DFT, and its shape may be a learned potential's.", "forms": {"A": {"energy, eV": 0.0, "form": "The guest lies 2.26 Å from the nearest site, which is one of Ti.", "guest's nearest atoms' distances, Å": {"Ti": [2.18, 2.18, 2.18, 2.18, 2.18, 2.18]}}}, "hops": [{"from": "A", "to": "A", "in which": "the guest moves 2.56 Å", "top, eV": 3.43}]}, "notes_on_the_results": {"doubts": ["So high a barrier has many rival paths, and may be too high."]}, "run_times": ["a perfect crystal, relaxed in r²SCAN in VASP, 5 runs (2 to 16 atoms): 68 to 978 s each on 32 vCPUs (AMD EPYC, Intel Xeon).", "a perfect crystal, relaxed in PBEsol in VASP, 4 runs (2 to 16 atoms): 35 to 605 s each on 32 vCPUs (AMD EPYC).", "a perfect crystal, relaxed in RPBE in VASP, 4 runs (2 to 16 atoms): 33 to 702 s each on 32 vCPUs (AMD EPYC, Intel Xeon).", "a perfect crystal, relaxed in r²SCAN+rVV10 in VASP, 4 runs (2 to 16 atoms): 68 to 1,237 s each on 32 vCPUs (AMD EPYC).", "a reference gas, relaxed in r²SCAN in VASP, with its vibrations, 2 runs (2 to 5 atoms): 197 to 443 s each on 16 vCPUs (AMD EPYC).", "a reference gas, relaxed in PBEsol in VASP, with its vibrations, 2 runs (2 to 5 atoms): 195 to 223 s each on 16 vCPUs (AMD EPYC).", "a reference gas, relaxed in RPBE in VASP, with its vibrations, 2 runs (2 to 5 atoms): 90 to 269 s each on 16 vCPUs (AMD EPYC, Intel Xeon).", "a reference gas, relaxed in r²SCAN+rVV10 in VASP, with its vibrations, 2 runs (2 to 5 atoms): 550 to 2,214 s each on 16 vCPUs (AMD EPYC).", "single points in r²SCAN and r²SCAN+rVV10 in VASP, with Bader charges by critic2, and r²SCAN's levels on the fine mesh, 5 runs (144 to 145 atoms): 7,270 to 14,353 s each on 32 vCPUs (AMD EPYC, Intel Xeon).", "a PBEsol single point in VASP, on the coarse mesh, 5 runs (144 to 145 atoms): 1,463 to 3,591 s each on 16 vCPUs (AMD EPYC, Intel Xeon).", "a RPBE single point in VASP, on the coarse mesh, 5 runs (144 to 145 atoms): 1,624 to 2,043 s each on 16 vCPUs (AMD EPYC, Intel Xeon).", "a search for forms and paths with the learned potential PET-OMat-S 1.0, which only proposes structures (145 atoms): 782 s on 8 vCPUs (Intel Xeon).", "a search for forms and paths with the learned potential PET-MAD-S 1.6, which only proposes structures (145 atoms): 1,366 s on 8 vCPUs (Intel Xeon).", "the choice of the next runs, with any further paths from the learned potential PET-OMat-S 1.0, 5 runs: 2 to 3 s each on 4 vCPUs (AMD EPYC, Intel Xeon).", "a r²SCAN single point in VASP, to screen a proposed structure, 20 runs (145 atoms): 987 to 2,630 s each on 16 vCPUs (AMD EPYC, Intel Xeon).", "a r²SCAN relaxation in VASP, with the guest's force constants (145 atoms): 4,520 s on 32 vCPUs (AMD EPYC).", "a r²SCAN search for a saddle in VASP, with the guest's force constants and a descent to its ends, 4 runs (145 atoms): 2,394 to 18,044 s each on 32 vCPUs (AMD EPYC, Intel Xeon).", "PBEsol single points in VASP, with and without spin, 2 runs (145 atoms): 2,834 to 3,303 s each on 16 vCPUs (AMD EPYC, Intel Xeon)."]}